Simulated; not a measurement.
{"formula": "RuOBrCl", "space_group": "Imm2", "property": "electric field gradients and quadrupole couplings", "method": {"name": "r²SCAN+rVV10", "program": "dft", "known_error": "In our tests on 74 crystals, none a known magnet or with a U, 83 quadrupole couplings lay typically 10% from the measured ones, but small ones can be far off, and in four salts with nearly degenerate d orbitals Fe's Mössbauer splittings were mostly 1.6 to 3 times too large."}, "notes": ["The gradients are for atoms at rest. Vzz is the tensor's principal value of largest size. A coupling is the size of eQVzz/h, for the isotope's tabulated quadrupole moment Q (Stone, IAEA, INDC(NDS)-0833, 2021).", "The gradients are those of the magnetic state, whose order, uneven filling of the orbitals or slight distortion can give a site a gradient or an asymmetry that the structure's symmetry forbids. Where it makes a site's atoms differ, the largest is given. An NQR line leaves out the hyperfine field of that order, which would split it.", "The remaining notes are on the crystal's structure and ground state.", "Without a U, the gap in r²SCAN+rVV10 of a compound with moments on an open d shell can be several times too narrow.", "r²SCAN+rVV10 can choose the wrong magnetic order, or give one to a crystal that really has none."], "caution": "The crystal's structure or ground state is in some doubt; see the notes after the results.", "structure": {"cell": {"a": 3.623, "b": 3.67, "c": 11.656}, "sites": [["Ru", "2a", 0, 0, 0], ["O", "2b", 0, 0.5, 0.001], ["Br", "2b", 0, 0.5, 0.3514], ["Cl", "2b", 0, 0.5, 0.6375]], "relaxed_in": "r²SCAN+rVV10", "starting_structure": "a calculated one from the Open Quantum Materials Database"}, "values": {"sites": {"Ru": {"Vzz_1e21_V_per_m2": -8.83, "asymmetry": 0.2, "isotope": "101Ru", "quadrupole_coupling_size_MHz": 98.2, "highest_NQR_line_MHz": 29.2}, "O": {"Vzz_1e21_V_per_m2": 2.99, "asymmetry": 0.05, "isotope": "17O", "quadrupole_coupling_size_MHz": 1.85, "highest_NQR_line_MHz": 0.555}, "Br": {"Vzz_1e21_V_per_m2": -45.9, "asymmetry": 0.22, "isotope": "79Br", "quadrupole_coupling_size_MHz": 343, "highest_NQR_line_MHz": 173}, "Cl": {"Vzz_1e21_V_per_m2": -19.1, "asymmetry": 0.39, "Vzz_axis": "along b", "isotope": "35Cl", "quadrupole_coupling_size_MHz": 37.7, "highest_NQR_line_MHz": 19.3}}}, "ground_state": {"method": "r²SCAN+rVV10", "program": "dft", "energy_above_hull_meV_per_atom": 3, "magnetic_order": "antiferromagnetic"}, "notes_on_the_results": {"notes": ["By Löwdin's projections, Cl's p orbital along the axis of Vzz holds 1.97 electrons, and the two across it 1.68 each on average. These counts move charge from anions to cations, so they compare only between sites with like neighbours, and to about 0.03 electron. In our tests such counts followed large changes of a gradient, but not always those of about 10%.", "The remaining notes are on the crystal's structure and ground state.", "The ground state leaves out spin–orbit coupling, which is strong on Ru, and can change or remove the moments, and with them the order and any gap."]}, "run_times": {"this_property": ["r²SCAN+rVV10 single point with electric field gradients (8 atoms, 288 k-points, spin-polarised): 46 s on 16 vCPUs (Intel Xeon).", "r²SCAN+rVV10 single point (8 atoms, 288 k-points, spin-polarised): 37 s on 16 vCPUs (Intel Xeon).", "Together these used 22 vCPU-minutes."]}}